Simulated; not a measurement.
{"material": "Mo(110) on MgSiN₂(010) (β-NaFeO₂ structure)", "family": "metal films on covalent crystals", "design": {"metal": "Mo(110)", "substrate": "MgSiN2(010)"}, "interface": "Mo(110) on MgSiN₂(010) (β-NaFeO₂ structure)", "metal_structure": "bcc", "model": "A clean film on a clean face, at 0 K. It is strained to a common cell with at least six of its atoms to a layer, and never to a smaller one or a multiple of that, even where the two lattices match, so it usually meets the face at many different sites. The work of adhesion is the work to part them, or twice the metal's surface energy if that is less. The contact angle follows from it by the Young–Dupré equation.", "method": "r²SCAN+rVV10 with PAW at 450 eV, in the DFT code. The learned potential PET-MAD searched for the face's reconstruction and the film's placing, and DFT relaxed the lowest that it found, with the ceramic's lower half held and the film's outer layers rigid. There is no dipole correction. Each material's crystal and surface energy, and an insulator's band edges, were calculated once beforehand, and aren't among this design's timed runs.", "check_against_measurements": {"summary": "This method failed its check. The work of adhesion was compared with published wetting, mostly read at second hand. Nearly all is of liquid drops, whose works were divided by 0.78, the median ratio of the liquids' measured tensions to the calculated surface energies. On 27 pairs, changes were 0.65 J/m² off, where 0.45 was allowed and predicting none gives 0.61, and the values were 0.7 J/m² too high on average, perhaps because the measured faces were oxidised. Changes of metal on one crystal were 0.44 off, against 0.70, and changes of crystal 0.92, against 0.36. The angle was not scored, and the height and the barrier are unchecked. Only six of the listed crystals were compared, and no film of Sb, Bi or a compound.", "properties": {}}, "work_of_adhesion_J_per_m2": 2.42, "work_to_part_J_per_m2": 2.42, "work_to_part_before_sides_relax_J_per_m2": 3.5, "work_to_part_by_PET_MAD_J_per_m2": 1.87, "given_back_as_sides_relax_J_per_m2": {"film": 0.33, "ceramic": 0.75}, "contact_angle_degrees": 106, "metal_surface_energy_J_per_m2": 3.37, "ceramic_surface_energy_mean_of_both_faces_J_per_m2": 2.35, "first_layer_above_highest_ceramic_atom_angstrom": 1.84, "first_layer_to_nearest_ceramic_atom": {"Mo–N": {"least_angstrom": 2.15, "mean_angstrom": 2.49, "film_atoms": 11, "film_atoms_near_the_least": 8, "near_means_within_angstrom": 0.35}, "Mo–Si": {"least_angstrom": 2.45, "mean_angstrom": 2.99, "film_atoms": 11, "film_atoms_near_the_least": 4, "near_means_within_angstrom": 0.35}, "Mo–Mg": {"least_angstrom": 2.59, "mean_angstrom": 3.09, "film_atoms": 11, "film_atoms_near_the_least": 5, "near_means_within_angstrom": 0.35}}, "in_the_top_angstrom_of_a_cell_of_the_bare_face": "2 N, 1 Mg and 1 Si", "area_angstrom2": 78.6, "film_principal_strains": [0.013, 0.0096], "angle_as_laid_between_film_shortest_in_plane_bond_and_face_shortest_repeat_degrees": 10.0, "k_mesh": [5, 2, 1], "electron_barrier_with_HSE06_edges_eV": 2.75, "ceramic_HSE06_gap_on_its_mesh_eV": 5.58, "barrier_range_over_the_middle_atoms_eV": 0.28, "barrier_definition": "The bulk's HSE06 conduction edge, lined up on the electrostatic potential at the slab's middle atoms, less the slab's r²SCAN+rVV10 Fermi level. The range is the span of those atoms' line-ups. That span is between single sites of a thin, relaxed slab, and isn't the mean's error. In 173 test designs the innermost atoms alone moved the mean by at most about 0.25 eV.", "bulk_HSE06_and_r2SCAN_edges_seconds_on_16_CPUs": 57, "crystals": ["MgSiN₂ is indexed in Pna21, with a = 5.263 Å, b = 6.444 Å, c = 4.979 Å, as DFT relaxed it. It started from the Materials Project's entry mp-3677, which PET-MAD relaxed first."], "structure_relaxed_by_PET_MAD": {"cell_angstrom": [[0.0, 5.263, 0.0], [-14.936, 0.0, 0.0], [0.0, 0.0, 31.275]], "elements": ["N", "N", "N", "Si", "Si", "Si", "Mg", "Mg", "Mg", "N", "N", "N", "N", "N", "N", "Mg", "Mg", "Mg", "Si", "Si", "Si", "N", "N", "N", "N", "N", "N", "Si", "Si", "Si", "Mg", "Mg", "Mg", "N", "N", "N", "N", "N", "N", "Mg", "Mg", "Mg", "Si", "Si", "Si", "N", "N", "N", "N", "N", "N", "Si", "Si", "Si", "Mg", "Mg", "Mg", "N", "N", "N", "N", "N", "N", "Mg", "Mg", "Mg", "Si", "Si", "Si", "N", "N", "N", "N", "N", "N", "Si", "Si", "Si", "Mg", "Mg", "Mg", "N", "N", "N", "N", "N", "N", "Mg", "Mg", "Mg", "Si", "Si", "Si", "N", "N", "N", "Mo", "Mo", "Mo", "Mo", "Mo", "Mo", "Mo", "Mo", "Mo", "Mo", "Mo", "Mo", "Mo", "Mo", "Mo", "Mo", "Mo", "Mo", "Mo", "Mo", "Mo", "Mo", "Mo", "Mo", "Mo", "Mo", "Mo", "Mo", "Mo", "Mo", "Mo", "Mo", "Mo", "Mo", "Mo", "Mo", "Mo", "Mo", "Mo", "Mo", "Mo", "Mo", "Mo", "Mo"], "positions_angstrom": [[-7.94, 3.154, 5.5], [-2.961, 3.154, 5.5], [-12.918, 3.154, 5.5], [-7.386, 4.611, 5.992], [-2.408, 4.611, 5.992], [-12.365, 4.611, 5.992], [-4.986, 3.083, 5.652], [-0.007, 3.083, 5.652], [-9.965, 3.083, 5.652], [-5.761, 4.98, 5.897], [-0.783, 4.98, 5.897], [-10.74, 4.98, 5.897], [-8.246, 0.272, 7.119], [-3.268, 0.272, 7.119], [-13.225, 0.272, 7.119], [-7.518, 2.146, 7.232], [-2.54, 2.146, 7.232], [-12.497, 2.146, 7.232], [-9.979, 0.374, 7.292], [-5.001, 0.374, 7.292], [-0.022, 0.374, 7.292], [-5.424, 2.058, 7.475], [-0.446, 2.058, 7.475], [-10.403, 2.058, 7.475], [-5.425, 4.689, 8.716], [-0.446, 4.689, 8.716], [-10.403, 4.689, 8.716], [-9.954, 2.996, 8.892], [-4.976, 2.996, 8.892], [-14.933, 2.996, 8.892], [-7.534, 4.809, 8.953], [-2.556, 4.809, 8.953], [-12.513, 4.809, 8.953], [-8.224, 2.875, 9.087], [-3.245, 2.875, 9.087], [-13.203, 2.875, 9.087], [-5.738, 2.374, 10.322], [-0.759, 2.374, 10.322], [-10.716, 2.374, 10.322], [-5.038, 0.445, 10.502], [-0.06, 0.445, 10.502], [-10.017, 0.445, 10.502], [-7.467, 2.261, 10.52], [-2.489, 2.261, 10.52], [-12.446, 2.261, 10.52], [-7.914, 0.573, 10.713], [-2.935, 0.573, 10.713], [-12.893, 0.573, 10.713], [-7.906, 3.203, 11.937], [-2.934, 3.208, 11.935], [-12.888, 3.21, 11.934], [-7.467, 4.892, 12.131], [-2.492, 4.896, 12.132], [-12.444, 4.899, 12.13], [-5.047, 3.063, 12.147], [-0.059, 3.082, 12.134], [-10.018, 3.08, 12.135], [-5.736, 5.003, 12.331], [-0.763, 5.018, 12.316], [-10.715, 5.016, 12.309], [-8.224, 0.243, 13.57], [-3.247, 0.244, 13.579], [-13.2, 0.259, 13.567], [-7.533, 2.179, 13.724], [-2.56, 2.194, 13.718], [-12.497, 2.197, 13.724], [-9.955, 0.376, 13.726], [-4.98, 0.346, 13.759], [-14.926, 0.383, 13.723], [-5.419, 2.036, 13.968], [-0.443, 2.067, 13.949], [-10.4, 2.062, 13.946], [-5.432, 4.649, 15.176], [-0.447, 4.696, 15.126], [-10.429, 4.695, 15.116], [-9.976, 3.029, 15.345], [-5.007, 2.966, 15.397], [0.036, 3.03, 15.333], [-7.542, 4.796, 15.423], [-2.548, 4.829, 15.424], [-12.518, 4.829, 15.443], [-8.252, 2.872, 15.561], [-3.263, 2.897, 15.569], [-13.189, 2.895, 15.558], [-5.819, 2.235, 16.756], [-0.722, 2.407, 16.754], [-10.712, 2.464, 16.798], [-4.973, 0.406, 16.896], [-0.076, 0.456, 16.824], [-10.102, 0.437, 16.841], [-7.525, 2.127, 16.933], [-2.425, 2.252, 16.914], [-12.452, 2.282, 17.024], [-8.046, 0.475, 17.214], [-2.89, 0.608, 17.3], [-12.862, 0.589, 17.296], [-8.773, 6.486, 19.143], [-7.347, 4.274, 18.97], [-5.959, 7.145, 19.154], [-11.561, 5.836, 19.209], [-10.31, 3.413, 18.94], [-14.149, 5.544, 19.261], [-12.934, 3.148, 19.326], [-16.859, 5.06, 19.099], [-15.522, 7.989, 18.956], [-19.629, 4.565, 19.368], [-18.299, 7.374, 19.181], [-8.105, 7.957, 21.255], [-6.762, 5.561, 21.295], [-5.389, 3.155, 21.324], [-10.789, 7.452, 21.292], [-9.415, 5.05, 21.287], [-13.542, 6.976, 21.362], [-12.112, 4.585, 21.358], [-16.241, 6.495, 21.286], [-14.895, 4.11, 21.379], [-18.954, 5.994, 21.37], [-17.527, 3.604, 21.3], [-8.765, 6.491, 23.553], [-7.408, 4.099, 23.553], [-6.05, 6.97, 23.553], [-11.481, 6.013, 23.553], [-10.123, 3.621, 23.553], [-14.197, 5.534, 23.553], [-12.839, 3.142, 23.553], [-16.912, 5.056, 23.553], [-15.555, 7.927, 23.553], [-19.628, 4.578, 23.553], [-18.27, 7.448, 23.553], [-8.086, 7.927, 25.776], [-6.729, 5.534, 25.776], [-5.371, 3.142, 25.776], [-10.802, 7.448, 25.776], [-9.444, 5.056, 25.776], [-13.518, 6.97, 25.776], [-12.16, 4.578, 25.776], [-16.233, 6.491, 25.776], [-14.876, 4.099, 25.776], [-18.949, 6.013, 25.776], [-17.591, 3.621, 25.776]]}, "structure_relaxed_by_DFT": {"cell_angstrom": [[0.0, 5.263, 0.0], [-14.936, 0.0, 0.0], [0.0, 0.0, 31.275]], "elements": ["N", "N", "N", "Si", "Si", "Si", "Mg", "Mg", "Mg", "N", "N", "N", "N", "N", "N", "Mg", "Mg", "Mg", "Si", "Si", "Si", "N", "N", "N", "N", "N", "N", "Si", "Si", "Si", "Mg", "Mg", "Mg", "N", "N", "N", "N", "N", "N", "Mg", "Mg", "Mg", "Si", "Si", "Si", "N", "N", "N", "N", "N", "N", "Si", "Si", "Si", "Mg", "Mg", "Mg", "N", "N", "N", "N", "N", "N", "Mg", "Mg", "Mg", "Si", "Si", "Si", "N", "N", "N", "N", "N", "N", "Si", "Si", "Si", "Mg", "Mg", "Mg", "N", "N", "N", "N", "N", "N", "Mg", "Mg", "Mg", "Si", "Si", "Si", "N", "N", "N", "Mo", "Mo", "Mo", "Mo", "Mo", "Mo", "Mo", "Mo", "Mo", "Mo", "Mo", "Mo", "Mo", "Mo", "Mo", "Mo", "Mo", "Mo", "Mo", "Mo", "Mo", "Mo", "Mo", "Mo", "Mo", "Mo", "Mo", "Mo", "Mo", "Mo", "Mo", "Mo", "Mo", "Mo", "Mo", "Mo", "Mo", "Mo", "Mo", "Mo", "Mo", "Mo", "Mo", "Mo"], "positions_angstrom": [[-7.94, 3.154, 5.5], [-2.961, 3.154, 5.5], [-12.918, 3.154, 5.5], [-7.386, 4.611, 5.992], [-2.408, 4.611, 5.992], [-12.365, 4.611, 5.992], [-4.986, 3.083, 5.652], [-0.007, 3.083, 5.652], [-9.965, 3.083, 5.652], [-5.761, 4.98, 5.897], [-0.783, 4.98, 5.897], [-10.74, 4.98, 5.897], [-8.246, 0.272, 7.119], [-3.268, 0.272, 7.119], [-13.225, 0.272, 7.119], [-7.518, 2.146, 7.232], [-2.54, 2.146, 7.232], [-12.497, 2.146, 7.232], [-9.979, 0.374, 7.292], [-5.001, 0.374, 7.292], [-0.022, 0.374, 7.292], [-5.424, 2.058, 7.475], [-0.446, 2.058, 7.475], [-10.403, 2.058, 7.475], [-5.425, 4.689, 8.716], [-0.446, 4.689, 8.716], [-10.403, 4.689, 8.716], [-9.954, 2.996, 8.892], [-4.976, 2.996, 8.892], [-14.933, 2.996, 8.892], [-7.534, 4.809, 8.953], [-2.556, 4.809, 8.953], [-12.513, 4.809, 8.953], [-8.224, 2.875, 9.087], [-3.245, 2.875, 9.087], [-13.203, 2.875, 9.087], [-5.738, 2.374, 10.322], [-0.759, 2.374, 10.322], [-10.716, 2.374, 10.322], [-5.038, 0.445, 10.502], [-0.06, 0.445, 10.502], [-10.017, 0.445, 10.502], [-7.467, 2.261, 10.52], [-2.489, 2.261, 10.52], [-12.446, 2.261, 10.52], [-7.914, 0.573, 10.713], [-2.935, 0.573, 10.713], [-12.893, 0.573, 10.713], [-7.913, 3.207, 11.933], [-2.932, 3.204, 11.936], [-12.888, 3.208, 11.936], [-7.465, 4.895, 12.128], [-2.49, 4.893, 12.132], [-12.443, 4.898, 12.129], [-5.038, 3.063, 12.136], [-0.058, 3.082, 12.132], [-10.02, 3.086, 12.13], [-5.732, 4.995, 12.314], [-0.759, 5.016, 12.311], [-10.713, 5.021, 12.299], [-8.22, 0.264, 13.556], [-3.243, 0.238, 13.578], [-13.199, 0.259, 13.562], [-7.521, 2.196, 13.725], [-2.556, 2.185, 13.724], [-12.5, 2.196, 13.738], [-9.952, 0.392, 13.711], [-4.98, 0.342, 13.743], [-14.927, 0.384, 13.721], [-5.418, 2.031, 13.935], [-0.443, 2.07, 13.94], [-10.402, 2.074, 13.933], [-5.449, 4.641, 15.142], [-0.456, 4.7, 15.121], [-10.434, 4.71, 15.087], [-9.962, 3.05, 15.324], [-5.009, 2.958, 15.367], [0.025, 3.031, 15.334], [-7.548, 4.839, 15.421], [-2.546, 4.808, 15.43], [-12.506, 4.818, 15.43], [-8.243, 2.919, 15.526], [-3.271, 2.884, 15.55], [-13.202, 2.896, 15.559], [-5.81, 2.226, 16.718], [-0.76, 2.402, 16.742], [-10.708, 2.5, 16.775], [-5.022, 0.374, 16.875], [-0.037, 0.467, 16.814], [-10.132, 0.452, 16.819], [-7.526, 2.218, 16.937], [-2.468, 2.234, 16.922], [-12.446, 2.296, 17.036], [-8.073, 0.557, 17.189], [-2.923, 0.561, 17.304], [-12.819, 0.584, 17.271], [-8.763, 6.445, 19.133], [-7.376, 4.228, 18.996], [-5.97, 7.13, 19.134], [-11.546, 5.801, 19.206], [-10.36, 3.405, 18.914], [-14.158, 5.539, 19.265], [-12.922, 3.116, 19.34], [-16.844, 5.044, 19.1], [-15.518, 7.963, 18.949], [-19.63, 4.6, 19.351], [-18.302, 7.369, 19.194], [-8.113, 7.941, 21.253], [-6.763, 5.55, 21.302], [-5.39, 3.139, 21.305], [-10.789, 7.428, 21.297], [-9.431, 5.027, 21.28], [-13.554, 6.943, 21.365], [-12.123, 4.568, 21.366], [-16.256, 6.471, 21.282], [-14.909, 4.075, 21.371], [-18.967, 5.974, 21.367], [-17.539, 3.595, 21.312], [-8.772, 6.472, 23.52], [-7.414, 4.079, 23.52], [-6.056, 6.95, 23.52], [-11.487, 5.993, 23.52], [-10.129, 3.601, 23.52], [-14.203, 5.515, 23.52], [-12.845, 3.122, 23.52], [-16.918, 5.036, 23.52], [-15.561, 7.907, 23.52], [-19.634, 4.558, 23.52], [-18.276, 7.429, 23.52], [-8.093, 7.907, 25.743], [-6.735, 5.515, 25.743], [-5.377, 3.122, 25.743], [-10.808, 7.429, 25.743], [-9.45, 5.036, 25.743], [-13.524, 6.95, 25.743], [-12.166, 4.558, 25.743], [-16.24, 6.472, 25.743], [-14.882, 4.079, 25.743], [-18.955, 5.993, 25.743], [-17.597, 3.601, 25.743]]}, "run_times": ["search of a film's placings with PET-MAD (140 atoms): 60 s on 16 vCPUs (AMD EPYC).", "r²SCAN+rVV10 relaxation of a slab, 5 runs (44 to 140 atoms): 29 to 741 s each on 16 vCPUs (AMD EPYC, Intel Xeon).", "r²SCAN+rVV10 levels of a slab (140 atoms): 122 s on 16 vCPUs (AMD EPYC)."]}